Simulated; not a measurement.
{"formula": "Zn2TiO4", "space_group": "P4_322", "property": "electronic permittivity and Born charges", "method": {"name": "HSE06 perturbation theory, with the ions held, on the structure from r²SCAN", "program": "dft", "known_error": "In our tests of HSE06 on 19 crystals without moments, the electronic permittivity was typically 2% from the measured one, and at worst 35% too low."}, "notes": ["The indices and the reflectance, at normal incidence, hold well below the gap and above the vibrations, and the polarisability is by Clausius and Mossotti's relation. A single permittivity is a mean over directions, and the single index and the reflectance follow from the mean electronic permittivity. The principal indices are listed lowest first, and the birefringence is their spread.", "Tensors have x along a and y in the plane of a and b, and a Born tensor is that of the atom at its site's listed position, with a row for each direction of the field. An element's sites are numbered in the structure's order.", "The structure's stability wasn't tested in HSE06.", "The remaining notes are on the crystal's structure and ground state.", "The gap in r²SCAN is typically 20 to 30% too narrow, by our tests."], "values": {"electronic_permittivity": 4.36, "refractive_index": 2.09, "principal_refractive_indices": [2.085, 2.085, 2.092], "birefringence": 0.007, "reflectance_below_the_gap": 0.124, "electronic_polarisability_Å3_per_formula_unit": 9.51, "electronic_permittivity_tensor": [[4.35, 0, 0], [0, 4.35, 0], [0, 0, 4.38]], "born_charges_e": [{"site": "Zn1", "mean": 2.25, "tensor": [[2.81, 0, 0.56], [0, 1.72, 0], [0.43, 0, 2.21]]}, {"site": "Zn2", "mean": 2.46, "tensor": [[2.47, -0.12, -0.24], [-0.12, 2.47, 0.24], [0.1, -0.1, 2.44]]}, {"site": "Ti", "mean": 5.07, "tensor": [[5.3, 0, -0.9], [0, 4.75, 0], [-1.12, 0, 5.17]]}, {"site": "O1", "mean": -2.4, "tensor": [[-2.79, -0.72, 0.21], [-0.71, -2.57, 0], [0.22, -0.13, -1.83]]}, {"site": "O2", "mean": -2.49, "tensor": [[-2.1, 0.45, 0.21], [0.49, -2.3, -0.06], [0.27, -0.05, -3.08]]}]}, "measured": ["Measured on Zn2TiO4 (Fd-3m): refractive index 2.17 (at 589 nm)."], "structure": {"cell": {"a": 6, "c": 8.38}, "sites": [["Zn", "4a", 0, 0.2432, 0], ["Zn", "4c", 0.2533, 0.2533, 0.625], ["Ti", "4b", 0.5, 0.2377, 0], ["O", "8d", 0.0244, 0.2647, 0.2502], ["O", "8d", 0.2651, 0.4845, 0.0168]], "relaxed_in": "r²SCAN", "starting_structure": "a measured one from the Crystallography Open Database"}, "ground_state": {"method": "r²SCAN", "program": "dft", "energy_above_hull_meV_per_atom": 12, "magnetic_order": "none"}, "run_times": {"this_property": ["HSE06 single point (28 atoms, 3×3×3 k-mesh): 40 s on 16 vCPUs (AMD EPYC).", "HSE06 DFPT permittivity and Born charges with their ground state (28 atoms, 3×3×3 k-mesh): 14 min on 16 vCPUs (AMD EPYC).", "Together these used 3.8 vCPU-hours."]}}